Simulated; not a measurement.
{"material": "amorphous SiO₂/largely crystalline HfO₂ with an oxide layer of 50% Dy and 50% P", "family": "dipole layers between amorphous silica and largely crystalline hafnia", "design": {"dopant": "Dy", "codopant": "P", "share": 50}, "added_cations_1e14_per_cm2": {"Dy": 3.63, "P": 3.63}, "method": "Learned potentials made this structure. NEP89 quenched the two films, and PET-MAD relaxed them, and then, with every mass set to 25 u, melted the middle of the stack at 5000 K, held it at 3200 K for 4.5 ps, cooled it to 1400 K in 9 ps and then to 100 K, and relaxed it. r²SCAN in our DFT code at 500 eV (PAW, Γ point, dipole correction) then relaxed it for up to 12 steps, towards 0.12 eV/Å. Atoms tagged 0 stayed where the potentials put them, and those tagged 2 moved as one body. The undoped stacks' and crystalline oxides' values were calculated beforehand in our DFT code, with the same PAW files. A threshold shift is the vacuum step of a blank, which is the same stack with a layer of HfO₂, less this stack's. The learned potential is poor for open 4f shells, so it melted Y in place of Dy, and only the DFT relaxation tells the two apart. There Dy is trivalent, with its 4f electrons held in the core, so their levels are left out of the gap. In trials with P alone, no chain of bonds joined the silica to the hafnia in 3 of 16 cells. The shift of such a cell is that of two separate faces with the oxide between them, and not of a bonded gate stack.", "check_against_measurements": "This method missed its check: for six elements, differences between mean shifts were 0.32 V off, where 0.25 was allowed and predicting no change gives 0.44. That supports a large change's direction, and not its size. The other quantities are unchecked. Measured with Dy alone, in other stacks: about −0.25 V from a 1 nm cap, of which an unknown share reached the interface (Van Elshocht et al., Journal of Vacuum Science and Technology B 27, 209, 2009). No measured shift was compared for P.", "limits": "There is no silicon channel, gate metal or fixed charge, and the layer was put at the interface by hand. The potentials have no explicit long-range electrostatics. PET-MAD's energies favour large dipoles more than r²SCAN's do, so it probably exaggerates differences between layers. The slab's free faces can set its gap. The melt's height is fixed by an assumed volume for each oxide, which the added thickness mostly repeats.", "note": "This is one small glass. Its step scatters from glass to glass by 0.6 to 1.2 V, depending on the layer, so only the mean of many is a prediction. A state's shares are as our DFT code divides it among the atoms, and another division would give other shares.", "caution": "Some of these results are doubtful; see the notes after them.", "zero_of_the_shifts": "The blank only adds HfO₂ to HfO₂, which should shift nothing, yet its vacuum step lies 0.26 ± 0.05 V from that of the stack with no layer, for an unknown cause. So the zero of these shifts is unsure by about that much, and those from the blank were mostly more negative than the measured ones. This layer's mean shift is negative from the blank and positive from the stack with no layer, so the calculation doesn't show which way it moves a threshold.", "threshold_shift_of_all_cells_V": {"mean": -0.204, "standard_error": 0.08, "cells": 128, "mean_from_the_stack_with_no_layer": 0.061}, "r2SCAN": {"vacuum_step_hafnia_less_silica_eV": -1.219, "slab_gap_eV": 3.774, "highest_filled_state_shares": {"Si": 0.0, "O": 0.95, "Hf": 0.05, "P": 0.0, "Dy": 0.0}, "lowest_empty_state_shares": {"Si": 0.0, "O": 0.45, "Hf": 0.54, "P": 0.0, "Dy": 0.01}, "threshold_shift_V": -0.173, "largest_force_left_eV_per_angstrom": 0.649, "dopants": {"Dy": {"effective_coordination_number": 5.17, "oxygen_bond_angstrom": 2.251, "share_of_its_oxygens_on_Si": 0.42, "share_of_its_oxygens_on_Hf": 0.37}, "P": {"effective_coordination_number": 3.97, "oxygen_bond_angstrom": 1.536, "share_of_its_oxygens_on_Si": 0.19, "share_of_its_oxygens_on_Hf": 0.5}}, "Si_O_Si_bridges": 42, "oxygens_on_one_Si": 12, "O_O_bonds": 0}, "structure_from_the_learned_potentials": {"cell_angstrom": [10.5, 10.5, 30.0], "elements": "Si O O O O O O O O O Si Si O Si O O O O O Si O O Si Si Si O O Si O O O O O Si Si Si Si O O O Si O Si O O Si O Si O O O O O O O Si Si O O Si O Si Si O O Si O O O O O Si Hf Hf O Hf Hf O O O Hf O Hf O O O O O O O O O O O Hf Hf O O O O O O O O O O O Hf O O O Hf O Hf Hf O Hf O O Hf O Hf Hf O O Hf O O Hf O O Hf Hf O Hf O O O Hf O Hf O O Hf P O Dy O P O O Dy O O P O O O P O O O Dy O O O O Dy", "tags": "010010000000111110100001100110100011110101010110101010110010011000011110111212122212222222211122112221121221121212111212122211122111212111121221111111111111111111111111", "positions_angstrom": [[1.001, 0.464, 6.412], [0.809, 9.088, 10.183], [0.733, 9.462, 5.785], [10.414, 1.648, 6.07], [3.015, 8.014, 11.286], [9.079, 9.995, 8.749], [3.467, 5.588, 7.624], [7.79, 6.24, 5.424], [2.524, 7.428, 5.799], [0.857, 7.606, 7.737], [3.625, 1.691, 6.876], [9.263, 5.832, 6.006], [9.172, 2.648, 12.616], [4.553, 8.263, 10.845], [6.482, 3.01, 12.281], [7.841, 2.253, 10.263], [7.956, 6.797, 11.444], [1.061, 4.887, 7.973], [1.563, 9.936, 12.642], [0.24, 6.236, 8.366], [2.949, 3.075, 7.362], [9.174, 3.035, 8.103], [0.988, 7.881, 6.134], [9.061, 5.784, 10.816], [2.687, 4.153, 11.429], [4.939, 6.402, 5.476], [7.831, 2.153, 6.046], [6.389, 0.75, 16.172], [10.285, 6.405, 9.91], [4.55, 7.909, 7.556], [4.893, 1.818, 10.386], [6.599, 3.22, 8.103], [0.977, 0.293, 8.018], [2.572, 4.368, 8.236], [7.852, 2.236, 11.889], [0.092, 10.366, 9.354], [0.684, 5.97, 12.829], [7.472, 9.16, 10.625], [10.41, 6.859, 5.414], [5.576, 8.108, 12.134], [3.802, 6.824, 6.591], [9.909, 5.274, 12.097], [9.294, 2.764, 6.48], [8.192, 4.75, 9.921], [5.089, 1.95, 6.208], [7.179, 8.141, 11.82], [2.782, 4.306, 9.817], [7.906, 3.385, 9.081], [1.887, 2.88, 11.869], [3.947, 0.714, 8.109], [4.424, 1.716, 13.13], [9.305, 6.053, 7.631], [10.486, 0.998, 10.452], [6.349, 5.993, 7.586], [2.084, 5.448, 12.208], [4.969, 2.499, 11.858], [7.565, 9.588, 9.08], [6.233, 4.165, 5.649], [0.718, 7.599, 12.558], [6.339, 5.727, 5.979], [6.504, 0.295, 8.854], [4.972, 0.545, 9.365], [1.539, 8.694, 11.584], [2.498, 0.951, 5.964], [7.126, 8.416, 8.061], [6.422, 2.822, 6.516], [9.533, 4.225, 5.754], [2.447, 8.259, 15.699], [5.354, 7.242, 9.825], [4.237, 3.99, 11.936], [4.54, 9.743, 10.213], [5.906, 7.376, 8.291], [9.598, 5.176, 15.757], [8.707, 2.897, 20.498], [5.114, 10.308, 16.618], [8.84, 7.085, 24.157], [5.323, 8.388, 20.474], [1.836, 8.34, 22.573], [3.608, 9.589, 20.79], [1.839, 0.365, 22.768], [3.588, 9.752, 23.057], [5.338, 8.34, 22.575], [7.142, 5.245, 18.84], [0.092, 5.936, 24.581], [3.588, 3.129, 24.528], [8.839, 5.613, 22.771], [0.089, 8.375, 24.53], [5.337, 3.089, 22.572], [7.084, 3.128, 24.527], [7.088, 8.378, 24.532], [3.59, 0.689, 24.581], [7.54, 5.533, 16.813], [3.763, 4.334, 20.823], [0.289, 7.406, 20.817], [3.589, 4.5, 23.056], [0.089, 9.75, 23.059], [7.51, 0.905, 17.389], [5.694, 6.768, 19.177], [0.089, 3.127, 24.526], [7.088, 0.688, 24.586], [1.839, 3.09, 22.572], [6.955, 1.696, 20.379], [10.271, 4.282, 20.797], [3.589, 5.938, 24.584], [3.744, 7.016, 20.777], [8.838, 8.34, 22.575], [5.34, 0.364, 22.767], [9.358, 2.071, 17.407], [5.328, 4.18, 18.766], [5.338, 5.614, 22.768], [0.741, 8.726, 18.466], [7.088, 9.751, 23.061], [9.193, 3.302, 15.87], [1.84, 7.085, 24.155], [5.236, 2.973, 20.437], [8.499, 6.447, 19.462], [7.581, 0.009, 19.404], [8.838, 0.364, 22.772], [5.729, 9.721, 18.95], [5.339, 1.836, 24.155], [7.085, 9.368, 20.969], [8.838, 1.836, 24.156], [5.338, 7.086, 24.157], [7.087, 5.939, 24.581], [3.498, 6.218, 17.23], [3.929, 0.065, 18.456], [4.141, 1.615, 19.575], [0.089, 0.688, 24.582], [1.84, 1.837, 24.155], [10.232, 8.244, 16.348], [3.25, 8.598, 18.402], [2.102, 8.08, 20.393], [7.087, 4.501, 23.056], [9.32, 1.271, 19.429], [0.09, 4.501, 23.056], [1.904, 6.326, 19.197], [7.099, 4.26, 20.784], [8.753, 9.091, 18.378], [10.341, 5.913, 19.675], [1.841, 5.615, 22.765], [3.925, 5.646, 19.248], [3.585, 8.379, 24.527], [8.838, 3.09, 22.573], [1.682, 7.172, 17.245], [8.018, 10.272, 13.639], [2.891, 3.017, 15.904], [4.511, 8.081, 16.452], [0.836, 2.493, 17.219], [10.031, 9.194, 17.574], [0.504, 5.681, 14.428], [7.17, 10.44, 14.92], [4.618, 3.288, 14.599], [5.966, 2.197, 15.745], [10.199, 0.097, 16.978], [6.878, 6.05, 15.453], [8.596, 3.663, 18.588], [7.831, 8.797, 13.192], [5.736, 5.174, 15.009], [1.928, 1.912, 16.288], [7.503, 0.661, 12.496], [8.137, 5.997, 14.565], [0.122, 5.802, 17.427], [0.482, 1.507, 12.428], [6.404, 7.477, 15.68], [2.612, 0.788, 17.114], [9.488, 10.485, 13.921], [1.349, 1.232, 15.015], [0.916, 9.551, 14.74]]}, "structure_after_r2SCAN": {"cell_angstrom": [10.5, 10.5, 30.0], "elements": "Si O O O O O O O O O Si Si O Si O O O O O Si O O Si Si Si O O Si O O O O O Si Si Si Si O O O Si O Si O O Si O Si O O O O O O O Si Si O O Si O Si Si O O Si O O O O O Si Hf Hf O Hf Hf O O O Hf O Hf O O O O O O O O O O O Hf Hf O O O O O O O O O O O Hf O O O Hf O Hf Hf O Hf O O Hf O Hf Hf O O Hf O O Hf O O Hf Hf O Hf O O O Hf O Hf O O Hf P O Dy O P O O Dy O O P O O O P O O O Dy O O O O Dy", "tags": "010010000000111110100001100110100011110101010110101010110010011000011110111212122212222222211122112221121221121212111212122211122111212111121221111111111111111111111111", "positions_angstrom": [[1.001, 0.464, 6.412], [0.78, 9.066, 10.132], [0.733, 9.462, 5.785], [10.414, 1.648, 6.07], [3.024, 7.994, 11.201], [9.079, 9.995, 8.749], [3.467, 5.588, 7.624], [7.79, 6.24, 5.424], [2.524, 7.428, 5.799], [0.857, 7.606, 7.737], [3.625, 1.691, 6.876], [9.263, 5.832, 6.006], [9.163, 2.759, 12.618], [4.573, 8.228, 10.818], [6.499, 2.825, 12.354], [7.84, 2.259, 10.238], [7.936, 6.697, 11.354], [1.061, 4.887, 7.973], [1.619, 9.963, 12.503], [0.24, 6.236, 8.366], [2.949, 3.075, 7.362], [9.174, 3.035, 8.103], [0.988, 7.881, 6.134], [9.113, 5.75, 10.806], [2.745, 4.122, 11.41], [4.939, 6.402, 5.476], [7.831, 2.153, 6.046], [6.192, 0.348, 15.748], [10.326, 6.398, 9.919], [4.55, 7.909, 7.556], [4.878, 1.751, 10.444], [6.599, 3.22, 8.103], [0.977, 0.293, 8.018], [2.572, 4.368, 8.236], [7.902, 2.204, 11.846], [0.085, 10.377, 9.341], [0.838, 5.973, 12.732], [7.428, 9.072, 10.572], [10.41, 6.859, 5.414], [5.592, 8.051, 12.117], [3.802, 6.824, 6.591], [9.989, 5.306, 12.11], [9.294, 2.764, 6.48], [8.259, 4.716, 9.92], [5.089, 1.95, 6.208], [7.184, 8.034, 11.744], [2.78, 4.194, 9.801], [7.906, 3.385, 9.081], [1.891, 2.958, 11.999], [3.947, 0.714, 8.109], [4.304, 1.746, 13.182], [9.305, 6.053, 7.631], [10.501, 1.006, 10.446], [6.349, 5.993, 7.586], [2.202, 5.514, 12.042], [4.964, 2.448, 11.915], [7.565, 9.588, 9.08], [6.233, 4.165, 5.649], [0.801, 7.612, 12.548], [6.339, 5.727, 5.979], [6.504, 0.295, 8.854], [4.972, 0.531, 9.368], [1.574, 8.702, 11.494], [2.498, 0.951, 5.964], [7.126, 8.416, 8.061], [6.422, 2.822, 6.516], [9.533, 4.225, 5.754], [2.471, 7.712, 15.16], [5.362, 7.187, 9.818], [4.3, 3.961, 11.867], [4.57, 9.699, 10.185], [5.906, 7.376, 8.291], [9.45, 4.525, 15.018], [8.59, 2.156, 19.8], [4.938, 9.837, 16.01], [8.719, 6.32, 23.409], [5.172, 7.605, 19.692], [1.716, 7.574, 21.825], [3.477, 8.826, 20.059], [1.719, -0.4, 22.02], [3.468, 8.987, 22.309], [5.218, 7.575, 21.827], [7.015, 4.509, 18.168], [-0.029, 5.17, 23.833], [3.468, 2.364, 23.78], [8.718, 4.848, 22.023], [-0.032, 7.61, 23.782], [5.217, 2.324, 21.824], [6.964, 2.362, 23.779], [6.968, 7.613, 23.784], [3.47, -0.076, 23.833], [7.56, 4.9, 16.16], [3.639, 3.568, 20.072], [0.183, 6.65, 20.038], [3.469, 3.735, 22.308], [-0.032, 8.985, 22.311], [7.41, 0.225, 16.864], [5.519, 6.011, 18.321], [-0.031, 2.362, 23.778], [6.967, -0.077, 23.838], [1.719, 2.325, 21.824], [6.843, 0.94, 19.7], [10.157, 3.54, 20.067], [3.469, 5.173, 23.836], [3.608, 6.205, 20.025], [8.718, 7.575, 21.827], [5.22, -0.401, 22.019], [9.245, 1.361, 16.811], [5.205, 3.433, 18.02], [5.217, 4.849, 22.02], [0.786, 7.994, 17.745], [6.968, 8.985, 22.313], [9.262, 2.65, 15.302], [1.72, 6.32, 23.407], [5.139, 2.223, 19.702], [8.337, 5.697, 18.85], [7.503, -0.756, 18.769], [8.717, -0.402, 22.024], [5.665, 8.974, 18.232], [5.219, 1.07, 23.407], [6.941, 8.548, 20.248], [8.718, 1.071, 23.408], [5.218, 6.32, 23.409], [6.967, 5.174, 23.833], [3.331, 5.361, 16.361], [3.839, -0.702, 17.809], [4.033, 0.853, 18.904], [-0.031, -0.077, 23.834], [1.72, 1.072, 23.407], [10.182, 7.673, 15.663], [3.371, 7.76, 17.792], [1.986, 7.3, 19.608], [6.967, 3.736, 22.308], [9.231, 0.534, 18.815], [-0.031, 3.736, 22.308], [1.758, 5.559, 18.345], [6.953, 3.523, 20.07], [8.768, 8.35, 17.791], [10.197, 5.155, 18.921], [1.721, 4.85, 22.017], [3.739, 4.848, 18.499], [3.464, 7.614, 23.779], [8.718, 2.324, 21.825], [1.522, 6.325, 16.309], [8.107, 10.156, 13.392], [2.903, 2.465, 16.117], [4.521, 7.232, 15.903], [0.718, 1.855, 17.105], [10.021, 8.493, 16.968], [0.745, 5.46, 14.307], [6.974, 10.328, 14.396], [4.475, 3.162, 14.786], [5.854, 1.895, 15.659], [10.174, -0.561, 16.46], [6.915, 5.794, 15.004], [8.43, 2.927, 17.907], [8.025, 8.663, 12.997], [5.522, 5.235, 14.693], [1.82, 1.41, 16.133], [7.774, 0.548, 12.185], [7.993, 5.558, 13.947], [-0.162, 5.091, 16.726], [0.485, 1.524, 12.436], [6.726, 7.234, 15.437], [2.332, -0.011, 16.58], [9.512, 10.404, 13.867], [1.264, 1.119, 14.72], [1.067, 9.313, 14.549]]}, "notes_on_the_results": {"known_limit": "Where our DFT code holds a lanthanide's 4f shell in the core, it uses pslibrary's PAW files with an added f projector. That projector was set by agreement with VASP, so a repeat in VASP isn't wholly independent. "}, "run_times": ["melt and quench of 2 cells with the learned potential PET-MAD, 64 runs (168 atoms): 2,572 to 6,268 s each on 4 vCPUs (AMD EPYC, Intel Xeon).", "r²SCAN relaxation in our DFT code, 128 runs (168 atoms): 143 to 1,090 s each on 16 vCPUs (AMD EPYC, Intel Xeon).", "HSE06 single point in our DFT code, 4 runs (168 atoms): 658 to 1,428 s each on 16 vCPUs (AMD EPYC, Intel Xeon)."]}